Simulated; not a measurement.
{"formula": "BaYF5", "space_group": "C2/c", "property": "relaxed structure and formation energy", "method": {"name": "r²SCAN", "program": "dft", "known_error": "On oxides and halides in our tests, it missed measured formation enthalpies by 0.07 eV per atom and volumes by 1% on average. Its competing phases and elements may have used any of our builds. Put on one zero, their energies agreed within 0.13 meV per atom in nine of ten, but about one magnetic run in fifty ended in another state."}, "notes": ["A learned potential took the relaxation's first steps, and DFT finished it. No distortion of lower symmetry was looked for, except any that an order of spins or orbitals brings, so the crystal may be unstable against one.", "The hull is built from a list of measured and predicted phases of these elements, in the same method. Most of those were relaxed by a learned potential and then loosely by DFT, which in a few left the potential's cell as it was.", "In our tests the cohesive energies of 22 transition metals missed by 0.4 eV per atom on average, and a compound carries its elements' errors in proportion.", "A label such as F1 counts that element's sites, in the structure's order.", "The formation energy is relative to bcc Ba, hcp Y (ferromagnetic in r²SCAN, unlike the real metal; the moments lower that metal by about 40 meV per Y atom) and F₂ molecules.", "The gap of a halide in r²SCAN is typically 25 to 35% too narrow, by our tests."], "structure": {"cell": {"a": 10.264, "b": 7.418, "c": 8.624, "beta": 114.79}, "sites": [["Ba", "4e", 0, 0.4591, 0.25], ["Y", "4a", 0, 0, 0], ["F", "4e", 0, 0.0741, 0.25], ["F", "8f", 0.0055, 0.2922, 0.9721], ["F", "8f", 0.2286, 0.0123, 0.6156]], "relaxed_in": "r²SCAN", "before_relaxation": {"source": "a calculated one from the Materials Project", "space_group": "C2/c", "cell": {"a": 10.418, "b": 7.501, "c": 8.702, "beta": 115.44}, "sites": [["Ba", "4e", 0, 0.4578, 0.25], ["Y", "4a", 0, 0, 0], ["F", "4e", 0, 0.0745, 0.25], ["F", "8f", 0.0114, 0.2917, 0.9727], ["F", "8f", 0.2278, 0.0226, 0.6188]]}}, "values": {"formation_energy_eV_per_atom": -4.249, "energy_above_hull_meV_per_atom": 144, "cohesive_energy_eV_per_atom": 5.76, "band_gap_eV": 7.19, "gap_is_direct": false, "least_direct_gap_eV": 7.22, "density_g_per_cm3": 3.58, "volume_Å3_per_atom": 21.29, "magnetic_order": "none", "dimensions_of_bonding": 3, "is_polar": false, "nearest_neighbours_Å": {"Y–F": 2.13, "Ba–F": 2.54}, "neighbours": {"Ba": "7 F at 2.54 to 2.86 Å [distorted BaF₇ pentagonal bipyramid]", "Y": "6 F (2 at 2.13, 2 at 2.18 and 2 at 2.22 Å) [YF₆ octahedron, angles 83 to 97°]", "F1": "2 Y at 2.22 Å (151° apart) and 1 Ba at 2.86 Å", "F2": "1 Y at 2.18 Å and 2 Ba at 2.64 and 2.72 Å", "F3": "1 Y at 2.13 Å and 1 Ba at 2.54 Å"}, "lowest_mixture_of_other_formulas": [{"formula": "Ba4Y3F17", "space_group": "P1", "share_of_atoms": 0.686, "formation_energy_eV_per_atom": -4.376, "structure_is_from": "the Materials Project"}, {"formula": "BaY2F8", "space_group": "C2/m", "share_of_atoms": 0.314, "formation_energy_eV_per_atom": -4.432, "structure_is_from": "the Materials Project"}], "energy_above_that_mixture_meV_per_atom": 144}, "notes_on_the_results": {"notes": ["Through its 7 F, Ba shares edges with 2 Ba and 2 Y, and corners with 4 Y. Through its 6 F, Y shares edges with 2 Ba, and corners with 4 Ba and 2 Y (Y–F–Y 151°).", "Another structure of this formula, one from the Materials Project in space group C2/c too but with its atoms arranged differently, lies 136 meV per atom below the crystal. That structure has a formation energy of −4.385 eV per atom and 15.0 Å³ per atom, and is listed with 14 atoms in its primitive cell. On its own mesh of k-points, that structure's gap is 8.2 eV in r²SCAN.", "No moments survive from a start with parallel spins.", "The band gap is indirect, from the zone-boundary point k = (1, 0, 0) to Γ. The least direct gap lies at Γ. Here k is in the reciprocal axes of the conventional cell."]}, "run_times": {"relaxation_and_ground_state": ["The learned potential PET-MAD, first guess at the structure, which DFT may not use (14 atoms): 18 s on 4 vCPUs (AMD EPYC).", "r²SCAN single point (14 atoms, 36 k-points, spin-polarised): 18 s on 4 vCPUs (Intel Xeon).", "r²SCAN single point (14 atoms, 144 k-points): 12 s on 16 vCPUs (Intel Xeon).", "r²SCAN relaxation (14 atoms, 36 k-points, 6 steps): 8 s on 16 vCPUs (Intel Xeon).", "r²SCAN single point with band energies (14 atoms, 36 k-points, bands at 77 k-points): 9 s on 16 vCPUs (Intel Xeon).", "r²SCAN single point with band energies (14 atoms, 36 k-points, bands at 25 k-points): 18 s on 4 vCPUs (Intel Xeon).", "Together these used 11 vCPU-minutes."]}}